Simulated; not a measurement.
{"formula": "Ca2HoSbO6", "space_group": "R3", "property": "refractive index and optical absorption", "method": {"name": "r²SCAN by independent particles, moved to HSE06's gap, without excitons, local fields, phonons or spin–orbit coupling", "program": "our DFT code", "known_error": "We have no test with 4f electrons held in the core, and in our tests on 54 other crystals with direct gaps over 1.2 eV, it missed the refractive index measured below the gap by 3% on average."}, "notes": ["If p, d or f levels of Sb form a band edge, spin–orbit coupling mixes them, which can shrink the spread between polarisations. The 4f electrons of Ho are held in the core, so every transition from or to them is missing, and the real crystal can absorb light below these onsets.", "The remaining notes are on the crystal's structure and ground state.", "Ho is calculated as trivalent, with its 4f electrons held in the core, so their moment and levels are left out. Its PAW file is pslibrary's, regenerated with an added f projector that was set by agreement with VASP.", "The gap in r²SCAN is usually too narrow, but the 4f levels that are left out, above all Pr's and Tb's, can really lie inside a wide gap, and make the real one narrower still.", "The ground state's values with spin–orbit coupling are our DFT code's without it, plus the changes that VASP finds in r²SCAN, since our DFT code can't add it with our PAW files that hold 4f electrons in the core."], "values": {"refractive_index_at_long_wavelengths": 1.86, "electronic_permittivity": 3.45, "refractive_index_at_589_nm": 1.89, "refractive_index_at_589_nm_by_polarisation": {"across c": 1.89, "along c": 1.87}, "birefringence_at_long_wavelengths": 0.025, "birefringence_at_589_nm": 0.026, "abbe_number": 46, "onset_of_direct_absorption_at_1_per_μm_eV": 5.85, "onset_above_band_gap_eV": 0.28, "onset_of_direct_absorption_at_10_per_μm_eV": 6.25, "direct_absorption_at_589_nm_per_μm": 0, "efficiency_of_an_ideal_solar_cell_0.5_μm_thick_by_direct_absorption_percent": 0.0}, "structure": {"cell": {"a": 5.677, "c": 14.355}, "sites": [["Ca", "3a", 0, 0, 0], ["Ca", "3a", 0, 0, 0.4981], ["Ho", "3a", 0, 0, 0.2259], ["Sb", "3a", 0, 0, 0.7206], ["O", "9b", 0.0077, 0.4062, 0.459], ["O", "9b", 0.0825, 0.7137, 0.3003]], "relaxed_in": "r²SCAN", "starting_structure": "a calculated one from the Alexandria database"}, "ground_state": {"method": "r²SCAN", "program": "our DFT code", "energy_above_hull_meV_per_atom": 0, "magnetic_order_without_4f_moments": "none"}, "notes_on_the_results": {"notes": ["Every transition is moved up by 1.01 eV, which makes the least direct gap 5.83 eV, as in HSE06. The band gap in HSE06 is 5.57 eV, and without phonons nothing is absorbed between the two.", "The transition across r²SCAN's least direct gap, at Γ, is allowed: its Kane energy 2|p|²/m is 3.35 eV, as a mean over polarisations (1.2 across c and 7.7 along c). That is summed over the 3 transitions within about 0.03 eV of the lowest.", "Some polarisation reaches 1 per μm at 5.83 eV, and at 5.92 eV all of them do, a spread of 0.10 eV. By axis, it is first reached at 5.92 eV across c and 5.83 eV along c.", "Up to 13 eV, the mean ε₂, smoothed by 0.1 eV, has peaks of 2.6 at 6.8 eV, 4.7 at 9.0 eV and 5.7 at 9.9 eV.", "The onsets share the error of HSE06's gap. In our tests on crystals other than halides to which it gave 4 to 6 eV, HSE06 missed 14 measured band gaps by 0.4 eV on average, nearly always too narrow, and 28 edges of absorption by as much, either way."]}, "run_times": {"this_property": ["Our DFT code, HSE06 single point with band energies (10 atoms, 50 k-points, bands at 2 k-points): 33 s on 16 vCPUs (Intel Xeon).", "Our DFT code, r²SCAN single point with independent-particle optics (10 atoms, 5×5×5 k-mesh, 86 bands, k·p interpolation between the k-points): 50 s on 4 vCPUs (Intel Xeon).", "Our DFT code, r²SCAN single point with independent-particle optics (10 atoms, 5×5×5 k-mesh, 1 k-point for the optics, 35 empty bands): 18 s on 4 vCPUs (Intel Xeon).", "Together these used 13 vCPU-minutes."]}}